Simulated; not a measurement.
{"material": "amorphous HfAl₂O₅", "defect": "S in place of O", "method": "These results are calculated by density functional theory, in the hybrid HSE06 unless a key names another functional. The film is modelled by 6 periodic cells, with no surface, which were chosen from 8 for a low energy and a wide gap. First the learned potential PET-MAD-S 1.6 quenched them from the melt at about 70 K/ps, with springs to keep hot anions from pairing. r²SCAN then aged each by keeping whichever of over 100 local disturbances lowered it, and r²SCAN+rVV10 relaxed it to zero stress. Plain r²SCAN then relaxed its atoms once more. Each site is a random O atom of a cell. The film only relaxes about the defect, and isn't melted or annealed with it, so an impurity that was there during growth may be bonded otherwise. Our plane-wave PAW DFT code relaxed each charge at fixed volume and spin, first in r²SCAN (500 eV) from distorted starts and from the neighbouring charges' structures, and then in HSE06 (450 eV) from the best of those, at the k-point (¼, ¼, ¼), with Γ too for the band edges. Spin–orbit coupling and zero-point motion are left out. Charged cells have Kumagai and Oba's correction, and vertical levels that of Gake et al., both in our own code, with the film's dielectric constants from perturbation theory in r²SCAN, at Γ in one to three of its cells.", "known_error": "In our tests, mostly on vacancies, H and main-group guests in oxides and nitrides, a site's thermodynamic level in HSE06 moved by 0.05 eV in VASP at the same structures (root mean square), by 0.2 in a cell four times as large, and by 0.2 with 60% more starts, which moved a mean of six sites by 0.1. Most hardly moved, and a few by 1 eV or more. Those starts moved HSE06's vertical levels by 0.4 eV, and formation energies in both HSE06 and r²SCAN by 0.2, apart from two sites in Si₃N₄. Where we compared them, HSE06's gaps of such cells lay from about 1.5 eV under measured ones (SiO₂ and AlN) to about 1 over (Nb₂O₅), so whether a level near an edge is in a real film's gap isn't settled.", "check_against_measurements": "In HSE06, eleven vertical levels in amorphous oxides were 0.9 eV from measured absorption, photoemission and detrapping energies (root mean square), which misses our bar of 0.6, though an absorption also has the attraction that these leave out. The error in a change was 1.2 eV, against 2.1 for predicting none. HSE06's thermodynamic levels in two silicate glasses failed against redox potentials in melts: under 80% of pairs were in order, and changes were worse than predicting none. A melt compensates each charge and these cells don't, and the errors follow the defect's charge, by about 1 eV for each unit.", "definitions": "A level is the Fermi level at which two relaxed charges are equal in energy, whatever barrier lies between them. A vertical level keeps the atoms of its first charge, and has no attraction between electron and hole. Each method's edges are its own highest filled and lowest empty levels of the same cell with nothing added. They can be tail states, and they and the film's own traps can lie on the miscoordinated atoms that a fast quench leaves. U is the level at which a charge gains an electron less that at which it loses one. It is given only at sites where every carrier is on or beside the defect, so its mean needn't be the difference of the mean levels. A carrier counts as spread if under about half of it lies in a sphere of 15 atoms' volume. So small a cell can't hold a shallow, hydrogen-like state. A state with no unpaired electron is spin-restricted. Each method has its own state of each charge, which is the lowest that it found, except that one with a spread carrier has to be 0.7 eV lower to count, and one with a carrier trapped elsewhere 0.5 eV. Charges that weren't tried can be lower, as the film itself can trap further carriers. A bond is any contact within 0.45 Å of the covalent radii's sum that no third atom bridges at over 80°. Formation energies have the Fermi level at the method's own valence edge, and exchange atoms with orthorhombic S₈ and O₂ molecules. They leave out what the glass itself gained, where undoing the defect shows a gain.", "charges_tried": ["+2", "+1", "0", "−1"], "sites": 6, "levels": [{"charges": "+2/+1", "above_valence_edge_in_hse06_ev": {"mean": 2.53, "standard_deviation": 0.27, "sites": 6}, "below_conduction_edge_in_hse06_ev": {"mean": 3.21, "standard_deviation": 0.29, "sites": 6}, "above_valence_edge_by_site_in_hse06_ev": [2.68, 2.59, 2.46, 2.92, 2.34, 2.16], "above_valence_edge_in_r2scan_ev": {"mean": 1.51, "standard_deviation": 0.25, "sites": 6}}, {"charges": "+1/0", "above_valence_edge_in_hse06_ev": {"mean": 1.55, "standard_deviation": 0.55, "sites": 6}, "below_conduction_edge_in_hse06_ev": {"mean": 4.18, "standard_deviation": 0.44, "sites": 6}, "above_valence_edge_by_site_in_hse06_ev": [2.0, 1.76, 1.31, 1.46, 2.14, 0.62], "above_valence_edge_in_r2scan_ev": {"mean": 0.81, "standard_deviation": 0.53, "sites": 6}}, {"charges": "0/−1", "above_valence_edge_in_hse06_ev": {"mean": 5.34, "standard_deviation": 0.29, "sites": 6}, "below_conduction_edge_in_hse06_ev": {"mean": 0.39, "standard_deviation": 0.37, "sites": 6}, "above_valence_edge_by_site_in_hse06_ev": [5.22, 5.47, 5.05, 5.04, 5.49, 5.77], "above_valence_edge_where_all_carriers_are_on_or_beside_the_defect_in_hse06_ev": {"mean": 5.62, "standard_deviation": 0.21, "sites": 2}, "above_valence_edge_in_r2scan_ev": {"mean": 4.45, "standard_deviation": 0.3, "sites": 6}, "notes_on_hse06": ["At 4 of the 6 sites a carrier lies mainly on the film's atoms beyond the defect's first neighbours at charge −1, in a trap that the film has anyway or that the defect made.", "At 2 of the 6 sites the spin changes on the atoms beside the S, and hardly on the S itself.", "At 1 of the 6 sites it lies above the conduction edge, so charge −1 is at best metastable."]}, {"charges": "+2/0", "above_valence_edge_in_hse06_ev": {"mean": 2.04, "standard_deviation": 0.35, "sites": 6}, "below_conduction_edge_in_hse06_ev": {"mean": 3.69, "standard_deviation": 0.27, "sites": 6}, "above_valence_edge_by_site_in_hse06_ev": [2.34, 2.18, 1.89, 2.19, 2.24, 1.39], "above_valence_edge_in_r2scan_ev": {"mean": 1.16, "standard_deviation": 0.33, "sites": 6}}], "vertical_levels": [{"from_charge": "+2", "to_charge": "+1", "above_valence_edge_in_hse06_ev": {"mean": 5.24, "standard_deviation": 0.51, "sites": 5}, "below_conduction_edge_in_hse06_ev": {"mean": 0.52, "standard_deviation": 0.37, "sites": 5}, "above_valence_edge_by_site_in_hse06_ev": [5.39, 5.74, 5.15, null, 5.52, 4.43], "notes_on_hse06": ["At 1 of the 6 sites there is no value, as a carrier lay away from the defect, the orbital nearest the gap wasn't the defect's, the changed state wasn't found on it, or a calculation failed. The mean leaves such sites out."]}, {"from_charge": "+1", "to_charge": "+2", "above_valence_edge_in_hse06_ev": {"mean": -0.26, "standard_deviation": 0.19, "sites": 2}, "below_conduction_edge_in_hse06_ev": {"mean": 6.02, "standard_deviation": 0.51, "sites": 2}, "above_valence_edge_by_site_in_hse06_ev": [-0.4, null, null, -0.13, null, null], "notes_on_hse06": ["At 2 of the 6 sites it lies within the valence band.", "At 4 of the 6 sites there is no value, as a carrier lay away from the defect, the orbital nearest the gap wasn't the defect's, the changed state wasn't found on it, or a calculation failed. The mean leaves such sites out."]}, {"from_charge": "+1", "to_charge": "0", "above_valence_edge_in_hse06_ev": {"mean": 3.12, "standard_deviation": 0.45, "sites": 6}, "below_conduction_edge_in_hse06_ev": {"mean": 2.61, "standard_deviation": 0.39, "sites": 6}, "above_valence_edge_by_site_in_hse06_ev": [3.3, 3.31, 2.8, 3.27, 3.63, 2.38]}, {"from_charge": "0", "to_charge": "+1", "above_valence_edge_in_hse06_ev": {"mean": 0.22, "standard_deviation": 0.38, "sites": 5}, "below_conduction_edge_in_hse06_ev": {"mean": 5.55, "standard_deviation": 0.28, "sites": 5}, "above_valence_edge_by_site_in_hse06_ev": [0.76, 0.38, -0.27, 0.08, 0.18, null], "notes_on_hse06": ["At 1 of the 6 sites it lies within the valence band.", "At 1 of the 6 sites there is no value, as a carrier lay away from the defect, the orbital nearest the gap wasn't the defect's, the changed state wasn't found on it, or a calculation failed. The mean leaves such sites out."]}, {"from_charge": "−1", "to_charge": "0", "above_valence_edge_in_hse06_ev": {"mean": 4.26, "standard_deviation": 0.53, "sites": 2}, "below_conduction_edge_in_hse06_ev": {"mean": 1.43, "standard_deviation": 0.79, "sites": 2}, "above_valence_edge_by_site_in_hse06_ev": [null, 3.89, null, null, null, 4.64], "notes_on_hse06": ["At 4 of the 6 sites there is no value, as a carrier lay away from the defect, the orbital nearest the gap wasn't the defect's, the changed state wasn't found on it, or a calculation failed. The mean leaves such sites out."]}], "u_by_charge_in_hse06_ev": {"+1": {"mean": -0.98, "standard_deviation": 0.51, "sites": 6}, "0": {"mean": 4.43, "standard_deviation": 1.02, "sites": 2}}, "states_in_hse06": [{"charge": "+2", "sites_by_where_its_carriers_lie": {"on or beside the defect": 6}, "sites_where_it_is_the_lowest_of_the_charges_tried_somewhere_in_the_gap": 6, "sites_by_unpaired_electrons": {"0": 6}, "sites_with_a_new_bond_between_anions": {"O–S": 6}, "bonds_of_the_added_S": {"Al": {"mean_number": 1.2, "mean_length_angstrom": 2.44}, "O": {"mean_number": 1.0, "mean_length_angstrom": 1.7}, "Hf": {"mean_number": 1.0, "mean_length_angstrom": 2.64}}, "formation_energy_in_r2scan_ev": {"mean": 1.7, "standard_deviation": 0.96, "sites": 6}}, {"charge": "+1", "sites_by_where_its_carriers_lie": {"on or beside the defect": 6}, "sites_where_it_is_the_lowest_of_the_charges_tried_somewhere_in_the_gap": 0, "sites_by_unpaired_electrons": {"1": 6}, "sites_by_element_with_most_spin": {"S": 6}, "spin_on_the_added_S_where_the_state_has_unpaired_electrons": {"mean": 0.67, "standard_deviation": 0.13, "sites": 6}, "bonds_of_the_added_S": {"Al": {"mean_number": 1.5, "mean_length_angstrom": 2.34}, "Hf": {"mean_number": 1.5, "mean_length_angstrom": 2.66}}, "formation_energy_in_r2scan_ev": {"mean": 3.21, "standard_deviation": 0.89, "sites": 6}}, {"charge": "0", "sites_where_it_is_the_lowest_of_the_charges_tried_somewhere_in_the_gap": 6, "sites_by_unpaired_electrons": {"0": 6}, "bonds_of_the_added_S": {"Al": {"mean_number": 1.7, "mean_length_angstrom": 2.27}, "Hf": {"mean_number": 1.7, "mean_length_angstrom": 2.6}}, "formation_energy_in_r2scan_ev": {"mean": 4.01, "standard_deviation": 0.81, "sites": 6}}, {"charge": "−1", "sites_by_where_its_carriers_lie": {"some trapped elsewhere in the film": 4, "on or beside the defect": 2}, "sites_where_it_is_the_lowest_of_the_charges_tried_somewhere_in_the_gap": 5, "sites_by_unpaired_electrons": {"1": 6}, "sites_by_element_with_most_spin": {"Hf": 6}, "the_guests_spin_and_bonds_are_of": "the 2 of these sites with no carrier elsewhere", "spin_on_the_added_S_where_the_state_has_unpaired_electrons": {"mean": 0.09, "standard_deviation": 0.0, "sites": 2}, "bonds_of_the_added_S": {"Hf": {"mean_number": 3.0, "mean_length_angstrom": 2.7}, "Al": {"mean_number": 2.0, "mean_length_angstrom": 2.48}}, "formation_energy_in_r2scan_ev": {"mean": 8.46, "standard_deviation": 0.76, "sites": 6}}], "film": {"cells": 6, "atoms_in_a_cell": {"Al": 28, "Hf": 14, "O": 70}, "atoms_of_all_its_cells_by_number_of_bonds_in_r2scan": {"Al": {"4": 67, "5": 84, "6": 17}, "Hf": {"5": 4, "6": 35, "7": 39, "8": 6}, "O": {"2": 12, "3": 315, "4": 93}}, "density_in_r2scan_rvv10_g_per_cm3": 5.79, "static_dielectric_constant_in_r2scan": 13.41, "electronic_dielectric_constant_in_r2scan": 3.41, "gap_in_hse06_ev": 5.73, "gap_in_r2scan_ev": 4.59, "cells_found_to_trap_one_hole_stably_with_nothing_added_in_hse06": "6 of 6", "level_of_that_hole_above_valence_edge_in_hse06_ev": {"mean": 0.83, "standard_deviation": 0.22, "sites": 6}, "cells_found_to_trap_one_electron_stably_with_nothing_added_in_hse06": "6 of 6", "level_of_that_electron_above_valence_edge_in_hse06_ev": {"mean": 5.22, "standard_deviation": 0.3, "sites": 6}}, "run_times": ["a batch of r²SCAN relaxations in our DFT code, 124 runs (112 atoms): 14 to 911 s each on 16 vCPUs (AMD EPYC).", "a batch of r²SCAN single points in our DFT code, 6 runs (112 atoms): 10 to 14 s each on 16 vCPUs (AMD EPYC).", "a batch of HSE06 relaxations in our DFT code, 39 runs (2 to 112 atoms): 22 to 1,951 s each on 16 vCPUs (AMD EPYC).", "a batch of HSE06 single points in our DFT code, 12 runs (112 atoms): 27 to 1,138 s each on 16 vCPUs (AMD EPYC)."]}